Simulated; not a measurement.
{"formula": "Mg2TiO4", "space_group": "Fd-3m", "property": "point defect", "of": {"defect": "O vacancy"}, "method": {"name": "DD-RSH-CAM supercell at one k-point, with the atoms held where r²SCAN left them after a search in PBEsol, and corrected for its size", "program": "Our DFT code for the hybrid's energies, with VASP 6.6.1 for the search and the defect's orbitals, our DFT code for the band gap and the permittivities, and pydefect 0.10.1 for the correction", "known_error": "Seven anion vacancies' levels were 0.2 eV from measured ones on average. Those checks against measurement, and any on this hybrid's levels in the notes, took its energies from VASP, and weren't repeated with our DFT code's, which are used here."}, "notes": ["Charges from +2 to −2 were calculated, in a supercell of 84 atoms whose images lie 10.3 Å apart. There, at one mean-value k-point, away from Γ, VASP relaxed ten defect structures with PBEsol, and then, with r²SCAN, the best at each charge that the defect held. A relaxation stops, often at its first step in the second functional, once it is predicted to gain under 4 meV more in the first or 8 meV in the second, and that gain is counted. One that runs out of steps may have up to 50 meV left. The size correction (after Kumagai and Oba) uses a static permittivity of 9.6.", "The remaining notes are on the crystal's structure and ground state.", "In a wide-gap oxide of Ti, V, Nb, Ta, Mo or W, the gap in r²SCAN is typically 0 to 15% below the measured edge of absorption, by our tests."], "caution": "Some of these results are doubtful; see the notes after them.", "structure": {"origin_choice": 2, "cell": {"a": 8.378}, "sites": [["Mg", "16c", 0, 0, 0], ["Ti", "8b", 0.375, 0.375, 0.375], ["O", "32e", 0.2482, 0.2482, 0.2482]], "relaxed_in": "r²SCAN", "starting_structure": "a calculated one from the Open Quantum Materials Database"}, "values": {"host_band_gap_eV": 8.3, "stable_charges": [2, 1, 0, -1], "transition_levels": [{"charges": "+2/+1", "above_valence_band_eV": 3.34, "below_conduction_band_eV": 4.96}, {"charges": "+1/0", "above_valence_band_eV": 5.53, "below_conduction_band_eV": 2.78}, {"charges": "0/-1", "above_valence_band_eV": 7.04, "below_conduction_band_eV": 1.26}]}, "ground_state": {"method": "r²SCAN", "program": "our DFT code", "energy_above_hull_meV_per_atom": 0, "magnetic_order": "none"}, "notes_on_the_results": {"notes": ["VASP then ran DD-RSH-CAM on four of the defect's structures and on the perfect cell, with the atoms held. Those are the states that were stable in r²SCAN or might become so, and the hybrid hasn't tested any other charge. The valence-band top is the perfect cell's highest level, moved by r²SCAN's step from its k-point to the true top, and the gap of 8.3 eV is DD-RSH-CAM's by our DFT code. DD-RSH-CAM's share of exact exchange falls from 100% at short range to 28% at long range, which is the inverse of the crystal's electronic permittivity, and is half way between at 0.3 Å. Where a band edge is made of d levels whose shell isn't full, DD-RSH-CAM's gap can be far too wide: by 1 to 3 eV in the monoxides from MnO to NiO (Liu et al., 2020, J. Phys.: Condens. Matter 32, 015502). In our tests it is 0.7 eV too wide in TiO₂, whose shell is empty, and in LiCoO₂, whose cobalt has no moment, it is 6.5 eV where HSE06 gives 4.2. Our DFT code then ran each of VASP's DD-RSH-CAM supercells again, with its own PAW files, starting from VASP's spins, and sought no other spin. The hybrid's energies and forces, the potentials for its size corrections and the perfect cell's levels are all our DFT code's. VASP's runs give only the shapes and heights of the defect's orbitals, which decide whether a state counts, and the atoms' shares of the spin.", "As the Fermi level rises through the gap, the defect's charge goes from +2 to +1, then 0, then −1. (+2/+1) lies 3.34 eV above the valence-band top and 4.96 eV below the conduction-band bottom. (+1/0) lies 5.53 eV above the valence-band top and 2.78 eV below the conduction-band bottom. (0/−1) lies 7.04 eV above the valence-band top and 1.26 eV below the conduction-band bottom.", "Counting from the valence-band top, the study from r²SCAN's energies, in HSE06's gap of 6.3 eV, has (+2/+1) at 2.43 eV; (+1/0) at 4.22 eV. That puts (+2/+1) 3.87 eV and (+1/0) 2.08 eV below HSE06's conduction-band bottom.", "At a charge of +2, its nearest Ti (at first 1.84 Å away) moves about 0.25 Å outwards, and its 3 nearest Mg (at first 2.08 Å away) move about 0.25 Å outwards. At a charge of +1, with one unpaired electron and 78% of the atoms' spin on one Ti, its nearest Ti (at first 1.84 Å away) moves about 0.2 Å outwards, and its 3 nearest Mg (at first 2.08 Å away) move about 0.15 Å outwards. At a charge of 0, its nearest Ti (at first 1.84 Å away) moves about 0.15 Å outwards, and its 3 nearest Mg (at first 2.08 Å away) move by under 0.05 Å on average. At a charge of −1, with one unpaired electron and 94% of the atoms' spin on one Ti, its nearest Ti (at first 1.84 Å away) moves about 0.1 Å outwards, and its 3 nearest Mg (at first 2.08 Å away) move by under 0.05 Å on average.", "At a charge of −1, DD-RSH-CAM leaves a force of 2.6 eV/Å, net of any in the perfect cell, on an atom, so that state might gain up to some tenths of an eV by relaxing.", "In the study in r²SCAN, the last electron at a charge of −1 is bound hardly more deeply, if at all, than one that traps itself in the perfect crystal, which gains 1.04 eV with its self-interaction avoided. So it may belong or pass to the host, and that charge may not be stable."]}, "run_times": {"this_property": ["Our DFT code, r²SCAN DFPT permittivity and Born charges with their ground state (14 atoms, 4×4×4 k-mesh, further k-points of its own for the field's response): 15 s on 4 vCPUs (AMD EPYC).", "Our DFT code, RPA@r²SCAN dielectric matrix at one q-point with its ground state (14 atoms, 4 k-points, 1,320 empty bands, 150 eV screening cutoff): 11 s on 16 vCPUs (Intel Xeon).", "Our DFT code, DD-RSH-CAM single point (14 atoms, 4×4×4 k-mesh): 28 s on 16 vCPUs (Intel Xeon).", "Our DFT code, DD-RSH-CAM's screened stand-in single point with band energies (14 atoms, 4×4×4 k-mesh, bands at 1 k-point): 24 s on 16 vCPUs (Intel Xeon).", "Our DFT code, r²SCAN single point (14 atoms, 4×4×4 k-mesh): 5 s on 4 vCPUs (AMD EPYC).", "Our DFT code, HSE06 single point with band energies (14 atoms, 4×4×4 k-mesh, bands at 1 k-point): 31 s on 16 vCPUs (AMD EPYC).", "Our DFT code, r²SCAN single point with band energies (14 atoms, 5×5×5 k-mesh, bands at 4 k-points): 9 s on 4 vCPUs (AMD EPYC).", "Our DFT code, r²SCAN DFPT Γ-point phonons, permittivity and Born charges with their ground state (14 atoms, 4×4×4 k-mesh, further k-points of its own for the field's response): 22 s on 16 vCPUs (AMD EPYC).", "pydefect, finite-size charge corrections, 17 runs: 2 to 4 s each on 4 vCPUs, summing to 45 s.", "Our DFT code, DD-RSH-CAM single point of a supercell, 5 runs (1 k-point): from 9.4 min (83 atoms) to 36 min (83 atoms, spin-polarised) on 4 vCPUs (Intel Xeon), summing to 84 min.", "Its runs, timed or not, include those on the perfect crystal, and the semilocal search for the defect's structures."]}}